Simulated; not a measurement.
{"formula": "SrSe2O5", "space_group": "P-1", "property": "dielectric response", "method": {"name": "r²SCAN perturbation theory, at 0 K", "program": "dft", "known_error": "In our tests against measurements, in r²SCAN, electronic permittivities of main-group and closed-shell compounds were typically 4% too high (65 crystals), and static ones under 20 were 4% off (85, mostly measured at room temperature)."}, "notes": ["The indices and the reflectance, at normal incidence, hold well below the gap and above the vibrations, and the polarisability is by Clausius and Mossotti's relation. A single permittivity is a mean over directions, and the single index and the reflectance follow from the mean electronic permittivity. The principal indices are listed lowest first, and the birefringence is their spread.", "Tensors have x along a and y in the plane of a and b, and a Born tensor is that of the atom at its site's listed position, with a row for each direction of the field. An element's sites are numbered in the structure's order.", "The listed frequencies are harmonic, at Γ and transverse, with each degenerate set given once. Stability away from Γ wasn't calculated.", "The remaining notes are on the crystal's structure and ground state.", "The gap in r²SCAN is typically 20 to 30% too narrow, by our tests."], "structure": {"cell": {"a": 6.932, "b": 6.993, "c": 10.909, "alpha": 85.22, "beta": 81.45, "gamma": 79.67}, "sites": [["Sr", "2i", 0.1838, 0.1081, 0.2567], ["Sr", "2i", 0.3058, 0.142, 0.6079], ["Se", "2i", 0.0826, 0.6645, 0.1211], ["Se", "2i", 0.1987, 0.6607, 0.4589], ["Se", "2i", 0.3743, 0.2306, 0.9331], ["Se", "2i", 0.3822, 0.6654, 0.714], ["O", "2i", 0.0321, 0.2754, 0.4726], ["O", "2i", 0.038, 0.7887, 0.2513], ["O", "2i", 0.1629, 0.402, 0.877], ["O", "2i", 0.1852, 0.8385, 0.7339], ["O", "2i", 0.1973, 0.4472, 0.1645], ["O", "2i", 0.2598, 0.0683, 0.0199], ["O", "2i", 0.2928, 0.8673, 0.4459], ["O", "2i", 0.3163, 0.528, 0.5956], ["O", "2i", 0.4495, 0.212, 0.3691], ["O", "2i", 0.4696, 0.1297, 0.7991]], "relaxed_in": "r²SCAN", "starting_structure": "a calculated one from the Materials Project"}, "values": {"static_permittivity": 7.85, "electronic_permittivity": 3.16, "ionic_permittivity": 4.69, "refractive_index": 1.78, "principal_refractive_indices": [1.735, 1.753, 1.843], "birefringence": 0.109, "reflectance_below_the_gap": 0.078, "electronic_polarisability_Å3_per_formula_unit": 12.8, "static_permittivity_tensor": [[8.71, -0.78, 0.98], [-0.78, 7.2, 0.16], [0.98, 0.16, 7.64]], "electronic_permittivity_tensor": [[3.31, -0.11, 0.12], [-0.11, 3.05, -0.03], [0.12, -0.03, 3.12]], "born_charges_e": [{"site": "Sr1", "mean": 2.77, "tensor": [[2.76, -0.22, -0.08], [-0.11, 2.89, -0.24], [-0.19, 0.19, 2.65]]}, {"site": "Sr2", "mean": 2.56, "tensor": [[2.47, 0.03, -0.09], [0.1, 2.77, -0.07], [0.01, -0.01, 2.43]]}, {"site": "Se1", "mean": 2.62, "tensor": [[3.04, 0.17, 0.55], [-0.6, 2.62, 0.61], [0.51, 0.99, 2.19]]}, {"site": "Se2", "mean": 2.81, "tensor": [[3.44, -0.15, 0.52], [0.37, 2.13, -0.36], [0.63, -1.12, 2.86]]}, {"site": "Se3", "mean": 2.67, "tensor": [[2.31, -1.46, -0.2], [-0.72, 2.55, -0.08], [-0.3, -0.54, 3.15]]}, {"site": "Se4", "mean": 2.47, "tensor": [[2.94, 0.66, -0.39], [0.17, 2.36, 0.14], [-0.21, 0.81, 2.1]]}, {"site": "O1", "mean": -1.49, "tensor": [[-2.3, 0.53, 0.54], [-0.05, -1.02, -0.06], [0.04, -0.07, -1.15]]}, {"site": "O2", "mean": -1.73, "tensor": [[-1.2, -0.28, -0.62], [-0.01, -1.56, -0.97], [-0.17, -0.57, -2.43]]}, {"site": "O3", "mean": -1.81, "tensor": [[-3.23, 0.18, -0.23], [0.81, -1.16, 0.28], [-0.76, 0.08, -1.05]]}, {"site": "O4", "mean": -1.35, "tensor": [[-1.58, 0.5, 0.08], [0.5, -1.62, 0.17], [0.61, -0.49, -0.83]]}, {"site": "O5", "mean": -1.53, "tensor": [[-1.19, 0.79, -0.33], [0.5, -2.36, 0.44], [-0.02, -0.17, -1.04]]}, {"site": "O6", "mean": -1.44, "tensor": [[-0.98, 0.22, 0.06], [-0.21, -1.44, 0.4], [0.64, 0.9, -1.89]]}, {"site": "O7", "mean": -1.53, "tensor": [[-1.55, -0.73, -0.01], [-0.53, -1.93, 0.05], [0.22, 0.56, -1.11]]}, {"site": "O8", "mean": -1.83, "tensor": [[-1.59, -0.09, -1.28], [-0.13, -1.48, -0.12], [-1.03, -0.06, -2.42]]}, {"site": "O9", "mean": -1.59, "tensor": [[-2.13, -0.76, 0.87], [-0.27, -1.44, 0.31], [0.13, 0.11, -1.2]]}, {"site": "O10", "mean": -1.59, "tensor": [[-1.21, 0.62, 0.61], [0.17, -1.3, -0.49], [-0.11, -0.6, -2.26]]}], "infrared_active_frequencies_cm-1": [63, 70, 84, 91, 101, 105, 115, 116, 123, 132, 144, 148, 153, 162, 169, 177, 178, 189, 196, 205, 225, 235, 279, 287, 294, 306, 352, 365, 373, 385, 406, 418, 426, 486, 505, 520, 537, 768, 781, 800, 832, 853, 867, 875, 885], "permittivity_that_each_adds": [0.1, 0.28, 0.01, 0.13, 0.36, 0.12, 0.17, 0.04, 0.1, 0.22, 0.32, 0.1, 0.19, 0.3, 0.15, 0.15, 0.16, 0.04, 0.03, 0.01, 0.13, 0.0, 0.0, 0.04, 0.02, 0.27, 0.03, 0.18, 0.01, 0.1, 0.06, 0.02, 0.01, 0.19, 0.01, 0.23, 0.07, 0.1, 0.14, 0.0, 0.05, 0.01, 0.02, 0.02, 0.02], "other_optical_frequencies_cm-1": [54, 60, 72, 77, 84, 88, 94, 100, 112, 118, 127, 129, 140, 144, 153, 156, 162, 167, 174, 178, 187, 201, 216, 235, 243, 277, 284, 290, 320, 366, 368, 380, 391, 410, 416, 429, 488, 505, 518, 532, 772, 782, 795, 829, 845, 859, 882, 883], "highest_polar_longitudinal_frequency_cm-1": 908}, "ground_state": {"method": "r²SCAN", "program": "dft", "energy_above_hull_meV_per_atom": 0, "magnetic_order": "none"}, "notes_on_the_results": {"notes": ["Of the 4.69 that the ions add to the mean permittivity, 0.36 comes from the vibration at 101 cm⁻¹ (kinetic energy 39% O, 37% Sr and 24% Se). The lowest vibration that adds 0.1 or more is at 63 cm⁻¹ (59% Se and 32% O), and adds 0.10. The polar vibrations' mean frequency, weighted by what each adds and taken over inverse squares, is 137 cm⁻¹.", "The lowest optical vibration's kinetic energy is 43% Se, 32% Sr and 25% O, and the highest one's 87% O and 13% Se.", "The structure's symmetry forbids piezoelectricity."]}, "run_times": {"this_property": ["r²SCAN DFPT Γ-point phonons, permittivity and Born charges with their ground state (32 atoms, 24 k-points, further k-points of its own for the field's response): 2.3 min on 16 vCPUs (AMD EPYC)."]}}